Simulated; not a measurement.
{"formula": "Ti2RhN", "space_group": "R-3m", "property": "electric field gradients and quadrupole couplings", "method": {"name": "r²SCAN", "program": "dft", "known_error": "In our tests on 74 crystals, 83 quadrupole couplings of various elements lay typically 10% from the measured ones, and within 25% four times in five, though small ones can be far off."}, "notes": ["The gradients are for atoms at rest. Vzz is the tensor's principal value of largest size. A coupling is the size of eQVzz/h, for the isotope's tabulated quadrupole moment Q (Stone, IAEA, INDC(NDS)-0833, 2021)."], "caution": "Some of these results are doubtful; see the notes after them.", "structure": {"cell": {"a": 2.94, "c": 19.718}, "sites": [["Ti", "6c", 0, 0, 0.2274], ["Rh", "3a", 0, 0, 0], ["N", "3b", 0, 0, 0.5]], "relaxed_in": "r²SCAN", "starting_structure": "a calculated one from the Alexandria database"}, "values": {"sites": {"Ti": {"Vzz_1e21_V_per_m2": -0.52, "asymmetry": 0.0, "isotope": "49Ti", "quadrupole_coupling_size_MHz": 3.1, "highest_NQR_line_MHz": 0.663}, "Rh": {"Vzz_1e21_V_per_m2": 2.26, "asymmetry": 0.0}, "N": {"Vzz_1e21_V_per_m2": 0.08, "asymmetry": 0.0, "Vzz_axis": "along c", "isotope": "14N", "quadrupole_coupling_size_MHz": 0.038, "highest_NQR_line_MHz": 0.029}}}, "ground_state": {"method": "r²SCAN", "program": "dft", "energy_above_hull_meV_per_atom": 104, "magnetic_order": "none"}, "notes_on_the_results": {"notes": ["By Löwdin's projections, N's p orbital along the axis of Vzz holds 1.42 electrons, and the two across it 1.42 each on average. These counts move charge from anions to cations, so they compare only between sites with like neighbours, and to about 0.03 electron. In our tests an imbalance of under 0.2 electron followed the gradient poorly.", "At Ti and Rh, a coarser mesh of k-points may change the gradient by up to a quarter, or by 0.04 × 10²¹ V/m² where it is small."]}, "run_times": {"this_property": ["r²SCAN single point with electric field gradients, 2 runs (4 atoms): 12 s (10,584 k-points) and 16 s (25,600 k-points) on 16 vCPUs (AMD EPYC).", "r²SCAN single point (4 atoms, 5,488 k-points): 20 s on 4 vCPUs (AMD EPYC).", "Together these used 8.8 vCPU-minutes."]}}